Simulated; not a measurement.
{"material": "amorphous Ge₄₂As₇Te₂₉Se₂₂", "nominal_atomic_percent": {"As": 7.0, "Ge": 42.0, "Se": 22.0, "Te": 29.0}, "how_its_cells_were_made": "A learned potential (a NEP) cooled 6 melts of about 100 atoms (starting temperature 1200 K) at 0.7 K/ps, under 0.3 GPa, and another, PET-MAD, annealed them. VASP, in r²SCAN+rVV10 without spin, then relaxed each glass's atoms and volume at 0 K. The melts were cooled under a load, which was chosen to bring six trial glasses near their measured densities. So fast a quench leaves more disorder than a real glass has, and the composition may really crystallise or unmix.", "cell": "Number 2 of 6. One cell's values scatter about the glass's.", "atoms_in_the_cell": {"As": 8, "Ge": 42, "Se": 22, "Te": 29}, "structure": {"method": "A learned potential's quench, last relaxed in r²SCAN+rVV10 by our DFT code.", "cubic_cell_side_angstrom": 14.25, "positions_angstrom": {"As": [[7.17, 9.68, 2.26], [12.6, 8.11, 1.12], [7.06, 6.41, 4.8], [5.98, 3.68, 2.47], [12.29, 2.48, 2.68], [7.1, 12.43, 14.13], [4.2, 8.55, 9.12], [11.06, 1.31, 12.67]], "Ge": [[2.77, 1.0, 0.34], [0.77, 9.77, 2.58], [4.13, 4.08, 13.19], [12.8, 12.85, 1.03], [10.47, 13.05, 7.39], [2.02, 3.74, 6.9], [2.19, 11.7, 7.73], [8.91, 13.55, 1.12], [1.94, 11.74, 13.48], [6.71, 12.91, 4.97], [12.14, 9.48, 9.18], [5.97, 10.3, 8.76], [4.44, 14.11, 4.68], [12.75, 12.53, 3.57], [13.43, 0.72, 6.49], [9.48, 1.38, 10.75], [7.56, 9.92, 14.08], [7.43, 7.39, 11.27], [7.69, 6.87, 8.85], [3.08, 4.85, 10.08], [0.28, 4.77, 13.95], [9.76, 3.27, 3.14], [7.96, 3.38, 10.45], [12.83, 4.57, 1.5], [2.73, 9.26, 7.29], [5.93, 0.54, 11.37], [5.67, 8.83, 12.7], [2.71, 6.95, 0.87], [5.7, 7.88, 3.3], [0.22, 12.76, 9.51], [4.54, 12.81, 10.78], [6.93, 2.09, 6.34], [9.64, 8.48, 11.57], [8.86, 12.7, 3.52], [14.23, 3.72, 11.64], [4.02, 8.99, 5.06], [0.42, 5.39, 8.01], [8.52, 10.63, 8.14], [13.38, 1.95, 9.81], [2.54, 12.53, 5.29], [13.38, 6.55, 2.85], [12.21, 4.57, 5.73]], "Se": [[6.02, 10.97, 11.28], [14.13, 10.47, 10.44], [2.94, 10.73, 3.68], [10.28, 3.22, 5.5], [2.36, 13.18, 11.57], [0.66, 5.78, 10.42], [13.01, 12.65, 7.41], [2.36, 4.36, 0.86], [2.42, 12.95, 1.2], [9.75, 9.05, 13.9], [9.1, 8.29, 7.58], [13.27, 14.24, 11.2], [5.32, 6.7, 1.26], [5.77, 2.46, 9.95], [12.32, 4.98, 8.06], [4.53, 1.37, 6.47], [8.04, 13.74, 10.96], [10.81, 13.68, 4.72], [7.74, 14.01, 6.83], [4.58, 12.38, 8.36], [10.68, 12.45, 0.01], [3.91, 6.19, 11.94]], "Te": [[5.52, 11.7, 1.84], [7.9, 5.09, 12.45], [9.97, 10.85, 10.49], [9.09, 1.79, 0.21], [7.52, 1.72, 3.53], [1.61, 7.28, 3.44], [8.22, 5.47, 2.56], [8.73, 4.59, 8.31], [3.66, 1.71, 2.88], [6.23, 10.37, 5.79], [0.29, 3.73, 4.83], [11.8, 7.34, 10.84], [1.28, 1.35, 8.12], [10.98, 6.16, 0.47], [0.21, 7.45, 13.63], [0.44, 7.96, 7.24], [9.5, 10.15, 3.39], [3.08, 9.49, 13.5], [13.4, 1.22, 0.69], [5.28, 6.62, 7.73], [2.48, 2.55, 11.57], [5.47, 1.04, 13.89], [13.63, 11.31, 13.19], [10.88, 1.41, 8.46], [11.64, 6.9, 4.72], [11.42, 3.83, 12.07], [5.07, 4.67, 4.72], [13.26, 10.22, 4.62], [0.62, 14.08, 4.24]]}}, "density": {"method": "The volume that VASP's r²SCAN+rVV10 gave after the learned potential's quench.", "known_error": "It was about 4% under the measured density in 32 chalcogenide glasses and films.", "g_per_cm3": 5.21}, "thermal_conductivity": {"method": "Calculated by the harmonic theory of Allen and Feldman, in r²SCAN+rVV10 without spin, by our plane-wave PAW DFT code. That relaxed the cell's atoms again at its volume, to 0.003 eV/Å, and found its force constants by perturbation theory, at 300 eV and Γ. They were interpolated to 4×4×4 wavevectors. The long-ranged forces of the Born charges are left out in this cell, where the filled and empty levels at that k-point, which may be a defect's, lie within 0.5 eV, and the levels there are smeared by 0.05 eV. A mode's diffusivity sums its couplings to the others by the heat flux, and we gave that sum's delta function a Gaussian's standard deviation of 0.36 meV, which is four spacings of the lower half of the modes. The modes have Bose–Einstein statistics, and the structure is frozen at every temperature. Anharmonicity, the long free paths of sound waves, any electrons' heat and a film's interfaces are left out.", "known_error": "It usually reads low, and it failed its check on changes. For about 35 chalcogenide glasses and films at room temperature, it gave a median of about 0.75 of the measured value, and 0.6 to 1.15 for eight in ten. Most bulk selenides read about 0.7, as did Ge₂Sb₂Te₅, the best-measured film, while one laboratory's films and two Te-rich glasses mostly read high. It followed the changes among bulk Ge–Ga–Se glasses, but among like tellurides it did worse than assuming none. Other temperatures are unchecked, and many such glasses soften or crystallise below 600 K.", "at_300_k_w_per_m_k": 0.177, "along_x_y_and_z_at_300_k_w_per_m_k": [0.181, 0.178, 0.173], "by_temperature_w_per_m_k": {"100 K": 0.161, "150 K": 0.171, "200 K": 0.174, "250 K": 0.176, "300 K": 0.177, "400 K": 0.178, "500 K": 0.179, "600 K": 0.179}}, "run_times": ["r²SCAN+rVV10 relaxation, perturbation theory and Allen–Feldman sums in our DFT code (101 atoms): 1,194 s on 16 vCPUs (AMD EPYC)."]}